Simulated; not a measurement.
{"formula": "Ca2YGaO", "space_group": "P4/mmm", "property": "optical response and colour of a metal", "method": {"name": "r²SCAN", "program": "dft", "known_error": "In our tests on 21 metals, its reflectance near 633 nm missed the measured one by 4 percentage points in the median, but by 19 to 28 in copper, TiN and AuAl₂, and in an earlier test by 38 in VN."}, "notes": ["The spectrum is that of independent particles, without local fields or spin–orbit coupling. The free electrons' damping isn't calculated, but taken as 0.1 eV. The transitions between bands are smeared by 0.1 eV, and their lifetimes, which would smooth peaks and dips, are left out.", "A reflectance is a flat surface's at normal incidence, and the colour is that of its mirror reflection in daylight. They and ε are means over polarisations. The film is free-standing and has that mean ε, and the sunlight is AM1.5G. The sphere is far smaller than the wavelength, and a value for a range is a mean over photon energy."], "caution": "Some of these results are doubtful; see the notes after them.", "structure": {"cell": {"a": 4.687, "c": 4.797}, "sites": [["Ca", "2e", 0, 0.5, 0.5], ["Y", "1a", 0, 0, 0], ["Ga", "1c", 0.5, 0.5, 0], ["O", "1b", 0, 0, 0.5]], "relaxed_in": "r²SCAN", "starting_structure": "a calculated one from the Alexandria database"}, "values": {"unscreened_plasma_energy_of_free_electrons_eV": null, "polarisation_of_plasmon_and_onset": "none, as they are those of the mean ε", "lowest_plasmon_eV": null, "interband_onset_eV": null, "reflectance_percent": {"450 nm": 49, "550 nm": 46, "633 nm": 46, "650 nm": 46}, "permittivity_at_633_nm": {"ε1": 5.8, "ε2": 17}, "interband_ε2": {"0.5 eV": 23, "0.75 eV": 16, "1 eV": 15, "1.25 eV": 14, "1.5 eV": 15, "2 eV": 16, "3 eV": 7.8, "5 eV": 6.3}, "colour_CIELAB": {"L*": 74, "a*": 1, "b*": -2, "C*": 2}, "sunlight_absorbed_by_an_opaque_piece_percent": 55, "daylight_through_a_10_nm_film_percent": 29, "width_of_hyperbolic_range_eV": 0.0, "absorption_of_a_small_sphere_in_water_um2_per_um3": {"400 to 700 nm": 19, "700 to 1350 nm": 4.9}, "mean_interband_ε2_from_800_to_2500_nm": 16}, "ground_state": {"method": "r²SCAN", "program": "dft", "energy_above_hull_meV_per_atom": 32, "magnetic_order": "none"}, "notes_on_the_results": {"notes": ["In this method it is a semimetal, whose few free carriers depend on how the Fermi level is smeared. Their plasma energy comes out about 0.8 eV (0.9 across c and 0.4 along c), which is too rough to count as a value, and the plasmon gets none either.", "Up to 8 eV, the mean ε₂ of the transitions between bands has local peaks of 17 at 1.8 eV, 8.0 at 4.8 eV and 4.2 at 6.6 eV. It is already over 1 at 0.3 eV, the lowest energy that is looked at, so no onset is given.", "At 633 nm, depending on the polarisation, it reflects 48% across c and 43% along c, a contrast of 5 points.", "Between 0.5 and 5 eV, a small sphere of it in water absorbs with its most prominent peak at 3.72 eV, where its cross-section for each volume is 52 μm² per μm³ and ε is −1.9 + 6.5i for the polarisation that absorbs most. By 5 eV that cross-section has risen further, to 78. The sphere's plasmon needs ε₁ near −3.5 and a small ε₂.", "From 2.55 eV to 3.48 eV, ε₁ is negative for one polarisation and positive for another, and that is the widest of several such stretches. But to count as hyperbolic it has to be larger in size than ε₂ in both, and no such range is 0.05 eV wide. Within that stretch it comes nearest at 2.68 eV, where ε is −3.3 + 15i across c and 2.0 + 9.4i along c.", "The remaining notes are on the crystal's structure and ground state.", "The ground state's bands, in r²SCAN, touch or overlap only slightly, and that functional can close a real gap."]}, "run_times": {"this_property": ["r²SCAN single point with independent-particle optics (5 atoms, 588 k-points, 294-point k-mesh for the optics, 72 bands, k·p interpolation between the k-points): 36 s on 4 vCPUs (AMD EPYC)."]}}